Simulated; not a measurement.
{"guest": "Pt", "face": "PtSi(011)", "about": "Pt in place of Si, from the face inwards. That bears on whether it gathers at the face of a growing film of PtSi, or is buried in it. The face was cut from the crystal with a = 5.66, b = 3.63, c = 5.97 Å, with Si outermost.", "method": "Plane-wave PAW DFT in VASP 6.6.1, with its usual datasets at 450 eV. rev-vdW-DF2 made the structures, from the proposals of the learned potential PET-MAD. RPBE, BEEF-vdW and r²SCAN+rVV10 are single points on those, with all lengths scaled to each one's own lattice. The face is an ideal one, in a small cell with no other defect, and energies are electronic unless they say otherwise. The slab is Pt32Si32, 11.3 Å thick with its lowest 20 atoms held, in a cell of 0.79 nm² by 24.9 Å. Its k-mesh is 3×3 for structures and 4×4 shifted for energies, which are extrapolated from a Gaussian smearing of 0.2 eV, and have a dipole correction. The slab's runs have no spin, and each state was tested for a magnet from one start in rev-vdW-DF2. As the clean slab relaxed, an atom moved by 0.34 Å from the ideal cut. Against rev-vdW-DF2's, lengths are +0.7% in RPBE, +0.5% in BEEF-vdW, -0.5% in r²SCAN+rVV10. The guest is counted from solid Pt, and the atom that it replaces from solid Si, which needn't be in equilibrium with this compound.", "search": "One Si atom was replaced in each of 4 of its planes. At each site, PET-MAD relaxed 32 starts up to 1.5 Å off the site, and DFT the lowest one or two that stayed within 2.4 Å of it and left the other atoms on theirs. Any structure in which whole planes of the film had slid was set aside, even if lower, since these values are for the unfaulted film. The guest may be lower between the atoms, on top of the face, or where a neighbour has filled the site, none of which is sought here, and nor is any barrier.", "known_errors": ["Our check against measurements, mostly quoted ones, had only lone atoms in pure metals, with no halogen and only two on a lattice site. It added the interstitials' zero-point energies. For the deepest H's energy against the enthalpy of solution in the bulk, in 14 cases (H), rev-vdW-DF2 was off by a mean 0.11 eV (24% of their mean size), and by 21% in the changes between them, which met our mark. The first figure is 42% in RPBE, 52% in BEEF-vdW and 23% in r²SCAN+rVV10. For the face's state against the deepest, beside the enthalpy of segregation, in 15 cases (C, S, Si and H), rev-vdW-DF2 was off by a mean 0.29 eV (23% of their mean size), and by 56% in the changes between them, which missed our mark. The first figure is 25% in RPBE, 25% in BEEF-vdW and 30% in r²SCAN+rVV10. Those on a lattice site were off by 0.70 eV (50%) and 0.75 eV (79%), against measurements that we had marked beforehand as weak.", "In random samples, the differences between a case's states and tops moved by a mean 0.01 eV (1% of their mean size) and at most 0.10 eV, in 174 cases, with two more k-points each way in rev-vdW-DF2. Lone atoms' formation energies then moved by a mean 0.01 eV (1% of their mean size) and at most 0.14 eV, in 171 cases. The Bader charges' grid wasn't tested.", "Our DFT code, a second code with its own datasets, differed on the energies between states and tops by a mean 0.02 eV (1% of their mean size) and at most 0.14 eV, in 122 cases, and in r²SCAN+rVV10 by a mean 0.02 eV (1% of their mean size) and at most 0.15 eV, in 122 cases. It didn't repeat the formation energies.", "On lattice sites, a larger slab moved those differences in rev-vdW-DF2 by a mean 0.11 eV (13% of their mean size) and at most 0.53 eV, in 18 cases, and the formation energies by a mean 0.09 eV (5% of their mean size) and at most 0.59 eV, in 20 cases.", "Between the atoms, a larger slab moved those differences in rev-vdW-DF2 by a mean 0.08 eV (4% of their mean size) and at most 0.37 eV, in 9 cases, and the formation energies by a mean 0.05 eV (4% of their mean size) and at most 0.20 eV, in 9 cases.", "With three times the starts, on the same potential, 1 of 119 states and 1 of 15 tops were new or over 0.05 eV lower."], "sites": [{"site_under_the_outermost_atoms_Å": 0.0, "the_guest_lies": "in the site", "formation_energy_eV": {"rev-vdW-DF2": 1.35, "RPBE": 1.01, "BEEF-vdW": 0.97, "r²SCAN+rVV10": 1.31, "range": "0.38 eV, 33% of their mean size", "signs": "agree"}, "energy_over_that_at_5.1_Å_eV": {"rev-vdW-DF2": 0.18, "RPBE": -0.07, "BEEF-vdW": -0.04, "r²SCAN+rVV10": 0.13, "range": "0.25 eV, 238% of their mean size", "signs": "differ"}, "in_rev-vdW-DF2": {"move_off_the_site_Å": 0.16, "height_over_the_clean_face's_outermost_atoms_Å": 0.06, "nearest_neighbours_Å": {"Si": [2.36], "Pt": [2.7, 2.71, 2.71, 2.75]}, "bader_charge_e": -0.46, "largest_move_of_a_film_atom_Å": 0.38, "it_and_its_neighbours_Å": "Pt 0.00 0.00 0.06; Si 1.04 1.43 -1.50; Pt -0.18 -2.47 -0.99; Pt -1.23 2.19 -0.95; Pt 2.22 -0.68 -1.34; Pt -2.39 -0.53 -1.18"}}, {"site_under_the_outermost_atoms_Å": 1.9, "the_guest_lies": "in the site", "formation_energy_eV": {"rev-vdW-DF2": 1.24, "RPBE": 1.05, "BEEF-vdW": 1.03, "r²SCAN+rVV10": 1.23, "range": "0.21 eV, 18% of their mean size", "signs": "agree"}, "energy_over_that_at_5.1_Å_eV": {"rev-vdW-DF2": 0.08, "RPBE": -0.03, "BEEF-vdW": 0.03, "r²SCAN+rVV10": 0.05, "range": "0.11 eV, of values near zero", "signs": "too near zero to tell"}, "in_rev-vdW-DF2": {"move_off_the_site_Å": 0.3, "height_over_the_clean_face's_outermost_atoms_Å": -2.01, "nearest_neighbours_Å": {"Si": [2.36, 2.49], "Pt": [2.65, 2.7, 2.71, 2.72, 2.74, 2.83]}, "bader_charge_e": -0.66, "largest_move_of_a_film_atom_Å": 0.52, "it_and_its_neighbours_Å": "Pt 0.00 0.00 -2.01; Si -1.01 -1.50 -0.49; Si -2.23 -0.54 -2.96; Pt 0.29 2.45 -1.04; Pt -0.14 -1.20 -4.43; Pt -2.33 0.55 -0.74; Pt 2.45 0.51 -0.95; Pt 1.20 -2.31 -1.18; Pt 1.18 1.59 -4.03"}}, {"site_under_the_outermost_atoms_Å": 3.1, "the_guest_lies": "in the site", "formation_energy_eV": {"rev-vdW-DF2": 1.32, "RPBE": 1.11, "BEEF-vdW": 1.01, "r²SCAN+rVV10": 1.28, "range": "0.31 eV, 26% of their mean size", "signs": "agree"}, "energy_over_that_at_5.1_Å_eV": {"rev-vdW-DF2": 0.16, "RPBE": 0.03, "BEEF-vdW": 0.0, "r²SCAN+rVV10": 0.1, "range": "0.16 eV, of values near zero", "signs": "too near zero to tell"}, "in_rev-vdW-DF2": {"move_off_the_site_Å": 0.38, "height_over_the_clean_face's_outermost_atoms_Å": -2.76, "nearest_neighbours_Å": {"Si": [2.45, 2.58, 2.76], "Pt": [2.68, 2.71, 2.74, 2.79, 2.81, 2.9]}, "bader_charge_e": -0.55, "largest_move_of_a_film_atom_Å": 0.66, "it_and_its_neighbours_Å": "Pt 0.00 0.00 -2.76; Si -0.09 -2.35 -2.06; Si 1.10 -0.73 -0.55; Pt -1.27 -0.25 -0.42; Pt 2.30 0.73 -4.01; Pt 0.95 -2.01 -4.36; Si -1.27 -1.23 -4.89; Pt 1.31 1.63 -0.92; Pt -2.44 0.73 -3.96; Pt -0.03 2.55 -4.14"}}, {"site_under_the_outermost_atoms_Å": 5.1, "the_guest_lies": "in the site", "formation_energy_eV": {"rev-vdW-DF2": 1.16, "RPBE": 1.08, "BEEF-vdW": 1.0, "r²SCAN+rVV10": 1.18, "range": "0.18 eV, 16% of their mean size", "signs": "agree"}, "in_rev-vdW-DF2": {"move_off_the_site_Å": 0.24, "height_over_the_clean_face's_outermost_atoms_Å": -5.07, "nearest_neighbours_Å": {"Si": [2.45, 2.49], "Pt": [2.68, 2.68, 2.69, 2.7, 2.8, 2.81]}, "bader_charge_e": -0.61, "largest_move_of_a_film_atom_Å": 0.44, "it_and_its_neighbours_Å": "Pt 0.00 0.00 -5.07; Si -0.03 2.26 -6.00; Si 1.23 1.29 -3.33; Pt 1.00 0.45 -7.51; Pt -2.40 -0.70 -4.10; Pt -1.10 2.02 -3.68; Pt 2.45 -0.75 -4.22; Pt -0.02 -2.56 -3.95; Pt -1.38 -1.42 -7.07"}}], "run_times": ["rev-vdW-DF2 single points on a crystal at several volumes in VASP, 3 runs (1 to 8 atoms): 353 to 790 s each on 16 vCPUs (AMD EPYC, Intel Xeon).", "RPBE single points on a crystal at several volumes in VASP, 3 runs (1 to 8 atoms): 21 to 208 s each on 16 vCPUs (AMD EPYC).", "BEEF-vdW single points on a crystal at several volumes in VASP, 3 runs (1 to 8 atoms): 395 to 862 s each on 16 vCPUs (AMD EPYC).", "r²SCAN+rVV10 single points on a crystal at several volumes in VASP, 3 runs (1 to 8 atoms): 132 to 845 s each on 16 vCPUs (AMD EPYC).", "a search with the learned potential PET-MAD, 5 runs (64 atoms): 38 to 112 s each on 16 vCPUs (AMD EPYC, Intel Xeon).", "rev-vdW-DF2 relaxation of a slab in VASP, with the learned potential PET-MAD choosing the steps, 6 runs (64 atoms): 472 to 881 s each on 16 vCPUs (AMD EPYC, Intel Xeon).", "rev-vdW-DF2 single point on a slab in VASP, with Bader's charges by critic2, 5 runs (64 atoms): 338 to 576 s each on 16 vCPUs (AMD EPYC, Intel Xeon).", "RPBE, BEEF-vdW and r²SCAN+rVV10 single points on a slab in VASP, 5 runs (64 atoms): 1,889 to 3,320 s each on 16 vCPUs (AMD EPYC, Intel Xeon).", "rev-vdW-DF2 test for spin in VASP, 5 runs (64 atoms): 1,245 to 3,587 s each on 16 vCPUs (AMD EPYC, Intel Xeon)."]}